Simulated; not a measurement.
{"material": "amorphous Zr₀.₉Ta₀.₁O₂.₀₅ on GaN", "family": "amorphous insulators on GaN and silicon carbide", "design": {"channel": "GaN", "host": "Zr", "guest": "Ta", "share": 0.1, "nitrogen": 0}, "what": "one periodic stack of amorphous Zr₀.₉Ta₀.₁O₂.₀₅ and GaN(0001), with two interfaces", "formula": "Ga120Ta4Zr31H18N120O81", "method": "Quenched from the melt with the learned potential PET-MAD, and partly relaxed in r²SCAN with the channel's inner planes held. The barriers use this stack's line-up, HSE06 edges for the channel, and dielectric-dependent PBE0 edges for the vibrating glass. The channel is two mirrored halves, whose backs are capped with hydrogen and face each other across a gap.", "check_against_measurements": {"summary": "Barriers for holes were compared with 18 photoemission values from three groups, mostly of simple oxides on GaN. A change of insulator within one group's values was 0.63 eV off, against 1.03 eV for predicting no change, but among the metal oxides alone it was hardly better than predicting no change. Barriers for electrons failed the same check (1.6 eV off, no better than no change), and oxynitrides, the interface's own dipole and the other properties are unchecked.", "properties": {"barrier for holes": {"bar": "missed, with an error in a change of 0.63 eV, where 0.5 was allowed and predicting no change gives 1.03", "least_change_taken_as_resolved": "0.65 eV"}}, "failed": {"barrier for electrons": "an error in a change of 1.63 eV, against a bar of 0.50 and 1.60 for predicting no change"}}, "known_limit": "Against 12 measured cases on GaN and SiC, ten of this method's conduction edges were within about 0.8 eV, as often high as low. MgO's was about 3 eV too low, and that of an oxide of Al and Ti 1.5 eV too high. So a change in the barrier for electrons between insulators was no better than predicting none.", "caveats": ["By our own rule, a cell is partly crystallised if its cations' strongest Bragg peak is over half a perfect crystal's. Glassy ones have 0.15 to 0.4 of it, and some lie between.", "The hybrid's gaps of these glasses can miss those of real films by about 2 eV either way. Silica's is 9.9 eV against a measured 8.9 (Afanas'ev and Stesmans, 2000), and MgO's barriers on GaN are 2.3 eV for holes and 0.1 for electrons, against a measured 1.2 and 2.8 (Supardan and colleagues, 2019)."], "against_photoemission": "This very pair wasn't compared. In the check's ZrO₂ on GaN, the insulator's conduction edge over the channel's valence edge is 0.32 eV below one group's measured value, and the barrier for holes is 0.75 eV above one group's measured value. This design may miss by another amount.", "quench_ps": 13.8, "partly_crystallised": false, "strongest_bragg_peak_of_the_cations": 0.205, "barriers_ev": {"electrons": 1.142, "holes": 1.148}, "r2scan_gap_at_one_k_point_ev": 2.404, "largest_force_left_ev_angstrom": 0.133, "structure_from_learned_potential": {"lattice_angstrom": [[9.567, 5.524, 0.0], [-9.567, 5.524, 0.0], [0.0, 0.0, 44.912]], "sites_fractional": [["Ga", 0.9954, 0.4968, 0.6255], ["Ga", 0.162, 0.8312, 0.6249], ["Ga", 0.9939, 0.9971, 0.6244], ["Ga", 0.1576, 0.3289, 0.6254], ["Ga", 0.3304, 0.6638, 0.6244], ["Ga", 0.3265, 0.1626, 0.6238], ["Ga", 0.493, 0.4938, 0.6251], ["Ga", 0.6631, 0.8271, 0.6246], ["Ga", 0.4931, 0.9958, 0.6244], ["Ga", 0.6612, 0.328, 0.625], ["Ga", 0.8272, 0.6594, 0.6247], ["Ga", 0.8242, 0.1602, 0.624], ["N", 0.1614, 0.6637, 0.6108], ["N", 0.3273, 0.9963, 0.6103], ["N", 0.1605, 0.1641, 0.6104], ["N", 0.3268, 0.4945, 0.6108], ["N", 0.4974, 0.8306, 0.6105], ["N", 0.4953, 0.329, 0.6107], ["N", 0.6611, 0.6597, 0.6108], ["N", 0.8272, 0.9952, 0.61], ["N", 0.6594, 0.162, 0.6101], ["N", 0.8296, 0.4954, 0.6105], ["N", 0.9941, 0.8281, 0.6107], ["N", 0.9925, 0.3295, 0.6111], ["Ga", 0.1658, 0.6663, 0.5672], ["Ga", 0.3326, 0.9994, 0.5669], ["Ga", 0.1659, 0.1666, 0.567], ["Ga", 0.3325, 0.4991, 0.5672], ["Ga", 0.5, 0.8332, 0.5671], ["Ga", 0.4999, 0.3331, 0.5671], ["Ga", 0.6661, 0.6658, 0.5671], ["Ga", 0.8328, 0.9993, 0.5668], ["Ga", 0.6657, 0.1662, 0.5669], ["Ga", 0.8332, 0.4996, 0.5672], ["Ga", 0.9994, 0.8326, 0.5672], ["Ga", 0.9992, 0.3332, 0.5673], ["N", 0.0, 0.5, 0.5526], ["N", 0.1667, 0.8333, 0.5526], ["N", 0.0, 0.0, 0.5526], ["N", 0.1667, 0.3333, 0.5526], ["N", 0.3333, 0.6667, 0.5526], ["N", 0.3333, 0.1667, 0.5526], ["N", 0.5, 0.5, 0.5526], ["N", 0.6667, 0.8333, 0.5526], ["N", 0.5, 0.0, 0.5526], ["N", 0.6667, 0.3333, 0.5526], ["N", 0.8333, 0.6667, 0.5526], ["N", 0.8333, 0.1667, 0.5526], ["Ga", 0.0, 0.5, 0.5091], ["Ga", 0.1667, 0.8333, 0.5091], ["Ga", 0.0, 0.0, 0.5091], ["Ga", 0.1667, 0.3333, 0.5091], ["Ga", 0.3333, 0.6667, 0.5091], ["Ga", 0.3333, 0.1667, 0.5091], ["Ga", 0.5, 0.5, 0.5091], ["Ga", 0.6667, 0.8333, 0.5091], ["Ga", 0.5, 0.0, 0.5091], ["Ga", 0.6667, 0.3333, 0.5091], ["Ga", 0.8333, 0.6667, 0.5091], ["Ga", 0.8333, 0.1667, 0.5091], ["N", 0.1667, 0.6667, 0.4948], ["N", 0.3333, 1.0, 0.4948], ["N", 0.1667, 0.1667, 0.4948], ["N", 0.3333, 0.5, 0.4948], ["N", 0.5, 0.8333, 0.4948], ["N", 0.5, 0.3333, 0.4948], ["N", 0.6667, 0.6667, 0.4948], ["N", 0.8333, 1.0, 0.4948], ["N", 0.6667, 0.1667, 0.4948], ["N", 0.8333, 0.5, 0.4948], ["N", 0.0, 0.8333, 0.4948], ["N", 1.0, 0.3333, 0.4948], ["Ga", 0.1667, 0.6667, 0.4512], ["Ga", 0.3333, 1.0, 0.4512], ["Ga", 0.1667, 0.1667, 0.4512], ["Ga", 0.3333, 0.5, 0.4512], ["Ga", 0.5, 0.8333, 0.4512], ["Ga", 0.5, 0.3333, 0.4512], ["Ga", 0.6667, 0.6667, 0.4512], ["Ga", 0.8333, 1.0, 0.4512], ["Ga", 0.6667, 0.1667, 0.4512], ["Ga", 0.8333, 0.5, 0.4512], ["Ga", 0.0, 0.8333, 0.4512], ["Ga", 1.0, 0.3333, 0.4512], ["N", 0.0, 0.5, 0.437], ["N", 0.1667, 0.8333, 0.437], ["N", 0.0, 0.0, 0.437], ["N", 0.1667, 0.3333, 0.437], ["N", 0.3333, 0.6667, 0.437], ["N", 0.3333, 0.1667, 0.437], ["N", 0.5, 0.5, 0.437], ["N", 0.6667, 0.8333, 0.437], ["N", 0.5, 0.0, 0.437], ["N", 0.6667, 0.3333, 0.437], ["N", 0.8333, 0.6667, 0.437], ["N", 0.8333, 0.1667, 0.437], ["Ga", 0.0, 0.5, 0.3934], ["Ga", 0.1667, 0.8333, 0.3934], ["Ga", 0.0, 0.0, 0.3934], ["Ga", 0.1667, 0.3333, 0.3934], ["Ga", 0.3333, 0.6667, 0.3934], ["Ga", 0.3333, 0.1667, 0.3934], ["Ga", 0.5, 0.5, 0.3934], ["Ga", 0.6667, 0.8333, 0.3934], ["Ga", 0.5, 0.0, 0.3934], ["Ga", 0.6667, 0.3333, 0.3934], ["Ga", 0.8333, 0.6667, 0.3934], ["Ga", 0.8333, 0.1667, 0.3934], ["N", 0.1667, 0.6667, 0.3792], ["N", 0.3333, 1.0, 0.3792], ["N", 0.1667, 0.1667, 0.3792], ["N", 0.3333, 0.5, 0.3792], ["N", 0.5, 0.8333, 0.3792], ["N", 0.5, 0.3333, 0.3792], ["N", 0.6667, 0.6667, 0.3792], ["N", 0.8333, 1.0, 0.3792], ["N", 0.6667, 0.1667, 0.3792], ["N", 0.8333, 0.5, 0.3792], ["N", 0.0, 0.8333, 0.3792], ["N", 1.0, 0.3333, 0.3792], ["H", 0.3333, 1.0, 0.3564], ["H", 0.1667, 0.1667, 0.3564], ["H", 0.3333, 0.5, 0.3564], ["H", 0.5, 0.8333, 0.3564], ["H", 0.6667, 0.6667, 0.3564], ["H", 0.6667, 0.1667, 0.3564], ["H", 0.8333, 0.5, 0.3564], ["H", 0.0, 0.8333, 0.3564], ["H", 1.0, 0.3333, 0.3564], ["Ga", 0.0053, 0.5002, 0.0002], ["Ga", 0.1743, 0.8295, 0.9993], ["Ga", 0.0038, 0.0036, 0.9977], ["Ga", 0.173, 0.335, 0.9997], ["Ga", 0.3438, 0.6688, 0.0026], ["Ga", 0.334, 0.1617, 0.9998], ["Ga", 0.507, 0.5023, 0.0011], ["Ga", 0.6749, 0.8354, 0.0006], ["Ga", 0.5078, 0.0055, 0.9992], ["Ga", 0.6704, 0.3342, 0.0012], ["Ga", 0.8399, 0.6688, 0.0014], ["Ga", 0.836, 0.1683, 0.9998], ["N", 0.1735, 0.6653, 0.0151], ["N", 0.3385, 0.9983, 0.0142], ["N", 0.1695, 0.1658, 0.0139], ["N", 0.3392, 0.5001, 0.015], ["N", 0.5086, 0.8393, 0.0139], ["N", 0.5005, 0.3312, 0.0136], ["N", 0.6735, 0.6698, 0.0155], ["N", 0.8389, 0.0027, 0.0139], ["N", 0.6706, 0.1688, 0.0149], ["N", 0.8385, 0.5, 0.0148], ["N", 0.0096, 0.8387, 0.0126], ["N", 0.0043, 0.3324, 0.0137], ["Ga", 0.1673, 0.6667, 0.0582], ["Ga", 0.3341, 0.9996, 0.0575], ["Ga", 0.1666, 0.1662, 0.0573], ["Ga", 0.3337, 0.4992, 0.0582], ["Ga", 0.5016, 0.835, 0.0578], ["Ga", 0.4996, 0.3326, 0.0576], ["Ga", 0.6676, 0.6673, 0.0583], ["Ga", 0.8348, 0.0007, 0.0575], ["Ga", 0.6672, 0.1666, 0.058], ["Ga", 0.8341, 0.4999, 0.058], ["Ga", 0.0021, 0.8352, 0.057], ["Ga", 0.0005, 0.3332, 0.0574], ["N", 0.0, 0.5, 0.0721], ["N", 0.1667, 0.8333, 0.0721], ["N", 0.0, 0.0, 0.0721], ["N", 0.1667, 0.3333, 0.0721], ["N", 0.3333, 0.6667, 0.0721], ["N", 0.3333, 0.1667, 0.0721], ["N", 0.5, 0.5, 0.0721], ["N", 0.6667, 0.8333, 0.0721], ["N", 0.5, 0.0, 0.0721], ["N", 0.6667, 0.3333, 0.0721], ["N", 0.8333, 0.6667, 0.0721], ["N", 0.8333, 0.1667, 0.0721], ["Ga", 0.0, 0.5, 0.1157], ["Ga", 0.1667, 0.8333, 0.1157], ["Ga", 0.0, 0.0, 0.1157], ["Ga", 0.1667, 0.3333, 0.1157], ["Ga", 0.3333, 0.6667, 0.1157], ["Ga", 0.3333, 0.1667, 0.1157], ["Ga", 0.5, 0.5, 0.1157], ["Ga", 0.6667, 0.8333, 0.1157], ["Ga", 0.5, 0.0, 0.1157], ["Ga", 0.6667, 0.3333, 0.1157], ["Ga", 0.8333, 0.6667, 0.1157], ["Ga", 0.8333, 0.1667, 0.1157], ["N", 0.1667, 0.6667, 0.1299], ["N", 0.3333, 1.0, 0.1299], ["N", 0.1667, 0.1667, 0.1299], ["N", 0.3333, 0.5, 0.1299], ["N", 0.5, 0.8333, 0.1299], ["N", 0.5, 0.3333, 0.1299], ["N", 0.6667, 0.6667, 0.1299], ["N", 0.8333, 1.0, 0.1299], ["N", 0.6667, 0.1667, 0.1299], ["N", 0.8333, 0.5, 0.1299], ["N", 0.0, 0.8333, 0.1299], ["N", 1.0, 0.3333, 0.1299], ["Ga", 0.1667, 0.6667, 0.1735], ["Ga", 0.3333, 1.0, 0.1735], ["Ga", 0.1667, 0.1667, 0.1735], ["Ga", 0.3333, 0.5, 0.1735], ["Ga", 0.5, 0.8333, 0.1735], ["Ga", 0.5, 0.3333, 0.1735], ["Ga", 0.6667, 0.6667, 0.1735], ["Ga", 0.8333, 1.0, 0.1735], ["Ga", 0.6667, 0.1667, 0.1735], ["Ga", 0.8333, 0.5, 0.1735], ["Ga", 0.0, 0.8333, 0.1735], ["Ga", 1.0, 0.3333, 0.1735], ["N", 0.0, 0.5, 0.1877], ["N", 0.1667, 0.8333, 0.1877], ["N", 0.0, 0.0, 0.1877], ["N", 0.1667, 0.3333, 0.1877], ["N", 0.3333, 0.6667, 0.1877], ["N", 0.3333, 0.1667, 0.1877], ["N", 0.5, 0.5, 0.1877], ["N", 0.6667, 0.8333, 0.1877], ["N", 0.5, 0.0, 0.1877], ["N", 0.6667, 0.3333, 0.1877], ["N", 0.8333, 0.6667, 0.1877], ["N", 0.8333, 0.1667, 0.1877], ["Ga", 0.0, 0.5, 0.2313], ["Ga", 0.1667, 0.8333, 0.2313], ["Ga", 0.0, 0.0, 0.2313], ["Ga", 0.1667, 0.3333, 0.2313], ["Ga", 0.3333, 0.6667, 0.2313], ["Ga", 0.3333, 0.1667, 0.2313], ["Ga", 0.5, 0.5, 0.2313], ["Ga", 0.6667, 0.8333, 0.2313], ["Ga", 0.5, 0.0, 0.2313], ["Ga", 0.6667, 0.3333, 0.2313], ["Ga", 0.8333, 0.6667, 0.2313], ["Ga", 0.8333, 0.1667, 0.2313], ["N", 0.1667, 0.6667, 0.2456], ["N", 0.3333, 1.0, 0.2456], ["N", 0.1667, 0.1667, 0.2456], ["N", 0.3333, 0.5, 0.2456], ["N", 0.5, 0.8333, 0.2456], ["N", 0.5, 0.3333, 0.2456], ["N", 0.6667, 0.6667, 0.2456], ["N", 0.8333, 1.0, 0.2456], ["N", 0.6667, 0.1667, 0.2456], ["N", 0.8333, 0.5, 0.2456], ["N", 0.0, 0.8333, 0.2456], ["N", 1.0, 0.3333, 0.2456], ["H", 0.3333, 1.0, 0.2683], ["H", 0.1667, 0.1667, 0.2683], ["H", 0.3333, 0.5, 0.2683], ["H", 0.5, 0.8333, 0.2683], ["H", 0.6667, 0.6667, 0.2683], ["H", 0.6667, 0.1667, 0.2683], ["H", 0.8333, 0.5, 0.2683], ["H", 0.0, 0.8333, 0.2683], ["H", 1.0, 0.3333, 0.2683], ["O", 0.8559, 0.3376, 0.7219], ["O", 0.7894, 0.9704, 0.8307], ["Zr", 0.6297, 0.9578, 0.6917], ["O", 0.3421, 0.1353, 0.8339], ["Zr", 0.8236, 0.9878, 0.9274], ["O", 0.2778, 0.8464, 0.7184], ["O", 0.9268, 0.3367, 0.7996], ["Zr", 0.2094, 0.9205, 0.8186], ["O", 0.138, 0.3123, 0.6669], ["O", 0.3603, 0.308, 0.9073], ["Zr", 0.2025, 0.6182, 0.9361], ["O", 0.4089, 0.472, 0.7208], ["O", 0.9938, 0.03, 0.956], ["O", 0.8028, 0.1365, 0.665], ["Zr", 0.6302, 0.8363, 0.8607], ["O", 0.7042, 0.1235, 0.7813], ["O", 0.8031, 0.7748, 0.7174], ["O", 0.2508, 0.5097, 0.7849], ["O", 0.2003, 0.3339, 0.9595], ["Ta", 0.462, 0.4552, 0.8809], ["Zr", 0.7922, 0.6748, 0.7576], ["O", 0.7484, 0.0977, 0.9067], ["O", 0.5089, 0.1224, 0.9051], ["O", 0.7777, 0.3662, 0.9088], ["Zr", 0.8145, 0.4726, 0.6928], ["O", 0.4594, 0.8203, 0.7703], ["Zr", 0.2669, 0.7114, 0.8666], ["O", 0.682, 0.8338, 0.9587], ["O", 0.993, 0.6667, 0.7159], ["Zr", 0.9429, 0.2241, 0.6991], ["O", 0.3388, 0.9206, 0.8504], ["O", 0.1737, 0.9818, 0.9081], ["O", 0.0503, 0.1894, 0.9023], ["O", 0.5522, 0.3696, 0.8627], ["Zr", 0.4022, 0.6409, 0.7514], ["O", 0.0384, 0.513, 0.9601], ["Zr", 0.9292, 0.498, 0.8744], ["O", 0.8969, 0.6341, 0.9027], ["O", 0.3177, 0.6647, 0.6647], ["Zr", 0.0092, 0.8355, 0.8852], ["O", 0.2873, 0.2761, 0.7692], ["O", 0.9958, 0.5416, 0.7668], ["O", 0.5805, 0.6119, 0.7584], ["Zr", 0.7395, 0.5175, 0.9335], ["O", 0.3801, 0.6648, 0.9608], ["Ta", 0.6823, 0.1878, 0.9313], ["O", 0.3072, 0.3986, 0.8534], ["O", 0.532, 0.0419, 0.7196], ["Zr", 0.9257, 0.9391, 0.8068], ["O", 0.4868, 0.4019, 0.8029], ["Zr", 0.3318, 0.9761, 0.932], ["O", 0.4758, 0.4818, 0.6666], ["Zr", 0.5043, 0.1337, 0.8577], ["O", 0.9789, 0.9775, 0.6647], ["O", 0.4389, 0.7364, 0.848], ["O", 0.6774, 0.4985, 0.7209], ["Zr", 0.1806, 0.666, 0.6906], ["O", 0.2159, 0.8083, 0.9595], ["O", 0.8979, 0.294, 0.8611], ["Ta", 0.5294, 0.6655, 0.9349], ["O", 0.1458, 0.0551, 0.7977], ["O", 0.547, 0.5332, 0.9609], ["Zr", 0.1364, 0.7554, 0.7536], ["O", 0.8492, 0.6594, 0.9613], ["O", 0.8053, 0.1558, 0.959], ["O", 0.3713, 0.2078, 0.7206], ["O", 0.1234, 0.5157, 0.842], ["O", 0.7772, 0.7291, 0.802], ["Zr", 0.4985, 0.3787, 0.7552], ["O", 0.1165, 0.5188, 0.8966], ["Zr", 0.673, 0.5283, 0.8242], ["O", 0.8365, 0.5219, 0.8398], ["O", 0.939, 0.0243, 0.7673], ["O", 0.0853, 0.7151, 0.8641], ["O", 0.1125, 0.2215, 0.7195], ["O", 0.6135, 0.023, 0.8547], ["O", 0.8673, 0.8928, 0.8942], ["O", 0.3015, 0.116, 0.959], ["Zr", 0.7904, 0.337, 0.7664], ["O", 0.0729, 0.2071, 0.8312], ["Ta", 0.1003, 0.5189, 0.7994], ["O", 0.8236, 0.647, 0.667], ["Zr", 0.3514, 0.0317, 0.6962], ["O", 0.304, 0.9613, 0.7756], ["O", 0.6513, 0.8083, 0.6659], ["Zr", 0.7764, 0.1581, 0.8269], ["O", 0.0022, 0.8125, 0.7698], ["O", 0.7336, 0.4877, 0.7785], ["O", 0.4837, 0.9946, 0.6658], ["O", 0.5187, 0.0382, 0.9575], ["Zr", 0.976, 0.8354, 0.6903], ["Zr", 0.1294, 0.0915, 0.751], ["O", 0.6481, 0.2394, 0.8275], ["O", 0.6165, 0.5757, 0.9098], ["Zr", 0.6005, 0.6378, 0.6981], ["Zr", 0.299, 0.3112, 0.6914], ["O", 0.3061, 0.797, 0.9083], ["O", 0.5743, 0.2432, 0.76], ["O", 0.1614, 0.8367, 0.6672], ["O", 0.3194, 0.1609, 0.6653], ["O", 0.3792, 0.5707, 0.9072], ["O", 0.1354, 0.968, 0.7179], ["O", 0.6136, 0.8223, 0.9063], ["O", 0.5289, 0.7617, 0.715], ["O", 0.675, 0.3345, 0.9596], ["Zr", 0.5067, 0.0194, 0.7632], ["Zr", 0.1856, 0.1876, 0.9332], ["O", 0.1721, 0.7211, 0.8016], ["O", 0.2201, 0.6039, 0.7301], ["O", 0.6813, 0.3401, 0.6654], ["O", 0.0303, 0.8951, 0.8411], ["Zr", 0.091, 0.3179, 0.8674], ["Zr", 0.2772, 0.2603, 0.8152], ["O", 0.9979, 0.5041, 0.6682], ["O", 0.6094, 0.6317, 0.8534], ["O", 0.8003, 0.0539, 0.7168]]}, "structure_after_r2scan": {"lattice_angstrom": [[9.567, 5.524, 0.0], [-9.567, 5.524, 0.0], [0.0, 0.0, 44.912]], "sites_fractional": [["Ga", 0.9964, 0.4987, 0.6256], ["Ga", 0.1626, 0.8332, 0.6246], ["Ga", 0.9952, 0.9995, 0.6242], ["Ga", 0.1589, 0.331, 0.6254], ["Ga", 0.3314, 0.6656, 0.6242], ["Ga", 0.3279, 0.1651, 0.6238], ["Ga", 0.4945, 0.4962, 0.6251], ["Ga", 0.6641, 0.8298, 0.6247], ["Ga", 0.4941, 0.9981, 0.6245], ["Ga", 0.6632, 0.3308, 0.625], ["Ga", 0.8285, 0.6624, 0.6247], ["Ga", 0.8258, 0.1623, 0.6242], ["N", 0.1623, 0.6655, 0.6107], ["N", 0.3286, 0.9987, 0.6103], ["N", 0.162, 0.1665, 0.6103], ["N", 0.3281, 0.4965, 0.6108], ["N", 0.4985, 0.833, 0.6105], ["N", 0.4969, 0.3314, 0.6107], ["N", 0.6622, 0.6624, 0.6108], ["N", 0.8282, 0.9973, 0.61], ["N", 0.6609, 0.1643, 0.6103], ["N", 0.8311, 0.4982, 0.6105], ["N", 0.9949, 0.8305, 0.6105], ["N", 0.9936, 0.3314, 0.6111], ["Ga", 0.1658, 0.6664, 0.5672], ["Ga", 0.3328, 0.9998, 0.5669], ["Ga", 0.166, 0.1669, 0.567], ["Ga", 0.3326, 0.4993, 0.5672], ["Ga", 0.5001, 0.8336, 0.5671], ["Ga", 0.5, 0.3333, 0.5672], ["Ga", 0.6662, 0.6661, 0.5672], ["Ga", 0.8326, 0.9996, 0.5669], ["Ga", 0.6659, 0.1665, 0.567], ["Ga", 0.8334, 0.4999, 0.5672], ["Ga", 0.9994, 0.8328, 0.5671], ["Ga", 0.9994, 0.3334, 0.5673], ["N", 0.0, 0.5, 0.5526], ["N", 0.1667, 0.8333, 0.5526], ["N", 0.0, 0.0, 0.5526], ["N", 0.1667, 0.3333, 0.5526], ["N", 0.3333, 0.6667, 0.5526], ["N", 0.3333, 0.1667, 0.5526], ["N", 0.5, 0.5, 0.5526], ["N", 0.6667, 0.8333, 0.5526], ["N", 0.5, 0.0, 0.5526], ["N", 0.6667, 0.3333, 0.5526], ["N", 0.8333, 0.6667, 0.5526], ["N", 0.8333, 0.1667, 0.5526], ["Ga", 0.0, 0.5, 0.5091], ["Ga", 0.1667, 0.8333, 0.5091], ["Ga", 0.0, 0.0, 0.5091], ["Ga", 0.1667, 0.3333, 0.5091], ["Ga", 0.3333, 0.6667, 0.5091], ["Ga", 0.3333, 0.1667, 0.5091], ["Ga", 0.5, 0.5, 0.5091], ["Ga", 0.6667, 0.8333, 0.5091], ["Ga", 0.5, 0.0, 0.5091], ["Ga", 0.6667, 0.3333, 0.5091], ["Ga", 0.8333, 0.6667, 0.5091], ["Ga", 0.8333, 0.1667, 0.5091], ["N", 0.1667, 0.6667, 0.4948], ["N", 0.3333, 1.0, 0.4948], ["N", 0.1667, 0.1667, 0.4948], ["N", 0.3333, 0.5, 0.4948], ["N", 0.5, 0.8333, 0.4948], ["N", 0.5, 0.3333, 0.4948], ["N", 0.6667, 0.6667, 0.4948], ["N", 0.8333, 1.0, 0.4948], ["N", 0.6667, 0.1667, 0.4948], ["N", 0.8333, 0.5, 0.4948], ["N", 0.0, 0.8333, 0.4948], ["N", 1.0, 0.3333, 0.4948], ["Ga", 0.1667, 0.6667, 0.4512], ["Ga", 0.3333, 1.0, 0.4512], ["Ga", 0.1667, 0.1667, 0.4512], ["Ga", 0.3333, 0.5, 0.4512], ["Ga", 0.5, 0.8333, 0.4512], ["Ga", 0.5, 0.3333, 0.4512], ["Ga", 0.6667, 0.6667, 0.4512], ["Ga", 0.8333, 1.0, 0.4512], ["Ga", 0.6667, 0.1667, 0.4512], ["Ga", 0.8333, 0.5, 0.4512], ["Ga", 0.0, 0.8333, 0.4512], ["Ga", 1.0, 0.3333, 0.4512], ["N", 0.0, 0.5, 0.437], ["N", 0.1667, 0.8333, 0.437], ["N", 0.0, 0.0, 0.437], ["N", 0.1667, 0.3333, 0.437], ["N", 0.3333, 0.6667, 0.437], ["N", 0.3333, 0.1667, 0.437], ["N", 0.5, 0.5, 0.437], ["N", 0.6667, 0.8333, 0.437], ["N", 0.5, 0.0, 0.437], ["N", 0.6667, 0.3333, 0.437], ["N", 0.8333, 0.6667, 0.437], ["N", 0.8333, 0.1667, 0.437], ["Ga", 0.0, 0.5, 0.3934], ["Ga", 0.1667, 0.8333, 0.3934], ["Ga", 0.0, 0.0, 0.3934], ["Ga", 0.1667, 0.3333, 0.3934], ["Ga", 0.3333, 0.6667, 0.3934], ["Ga", 0.3333, 0.1667, 0.3934], ["Ga", 0.5, 0.5, 0.3934], ["Ga", 0.6667, 0.8333, 0.3934], ["Ga", 0.5, 0.0, 0.3934], ["Ga", 0.6667, 0.3333, 0.3934], ["Ga", 0.8333, 0.6667, 0.3934], ["Ga", 0.8333, 0.1667, 0.3934], ["N", 0.1667, 0.6667, 0.3792], ["N", 0.3333, 1.0, 0.3792], ["N", 0.1667, 0.1667, 0.3792], ["N", 0.3333, 0.5, 0.3792], ["N", 0.5, 0.8333, 0.3792], ["N", 0.5, 0.3333, 0.3792], ["N", 0.6667, 0.6667, 0.3792], ["N", 0.8333, 1.0, 0.3792], ["N", 0.6667, 0.1667, 0.3792], ["N", 0.8333, 0.5, 0.3792], ["N", 0.0, 0.8333, 0.3792], ["N", 1.0, 0.3333, 0.3792], ["H", 0.3333, 1.0, 0.3564], ["H", 0.1667, 0.1667, 0.3564], ["H", 0.3333, 0.5, 0.3564], ["H", 0.5, 0.8333, 0.3564], ["H", 0.6667, 0.6667, 0.3564], ["H", 0.6667, 0.1667, 0.3564], ["H", 0.8333, 0.5, 0.3564], ["H", 0.0, 0.8333, 0.3564], ["H", 1.0, 0.3333, 0.3564], ["Ga", 0.005, 0.5013, 0.9997], ["Ga", 0.1734, 0.8305, 0.9993], ["Ga", 0.0024, 0.0049, 0.9973], ["Ga", 0.1723, 0.3362, 0.9996], ["Ga", 0.3424, 0.6699, 0.0025], ["Ga", 0.3324, 0.1628, 0.9995], ["Ga", 0.5064, 0.5036, 0.0009], ["Ga", 0.674, 0.8362, 0.0006], ["Ga", 0.5063, 0.0067, 0.9989], ["Ga", 0.6699, 0.3354, 0.0011], ["Ga", 0.8392, 0.6696, 0.0013], ["Ga", 0.8341, 0.1689, 0.9993], ["N", 0.1727, 0.6662, 0.015], ["N", 0.3376, 0.9996, 0.014], ["N", 0.1685, 0.1669, 0.0138], ["N", 0.3389, 0.5015, 0.0149], ["N", 0.5078, 0.8406, 0.0138], ["N", 0.4998, 0.3323, 0.0135], ["N", 0.6728, 0.6707, 0.0154], ["N", 0.8379, 0.0039, 0.0138], ["N", 0.6697, 0.1696, 0.0148], ["N", 0.8385, 0.5012, 0.0147], ["N", 0.0088, 0.8399, 0.0125], ["N", 0.003, 0.333, 0.0134], ["Ga", 0.167, 0.6666, 0.0581], ["Ga", 0.334, 0.9999, 0.0574], ["Ga", 0.1665, 0.1663, 0.0572], ["Ga", 0.3336, 0.4995, 0.0581], ["Ga", 0.5015, 0.8353, 0.0577], ["Ga", 0.4994, 0.3327, 0.0575], ["Ga", 0.6675, 0.6674, 0.0583], ["Ga", 0.8346, 0.0009, 0.0573], ["Ga", 0.667, 0.1667, 0.0579], ["Ga", 0.8343, 0.5001, 0.0579], ["Ga", 0.0019, 0.8354, 0.0569], ["Ga", 0.0003, 0.3331, 0.0572], ["N", 0.0, 0.5, 0.0721], ["N", 0.1667, 0.8333, 0.0721], ["N", 0.0, 0.0, 0.0721], ["N", 0.1667, 0.3333, 0.0721], ["N", 0.3333, 0.6667, 0.0721], ["N", 0.3333, 0.1667, 0.0721], ["N", 0.5, 0.5, 0.0721], ["N", 0.6667, 0.8333, 0.0721], ["N", 0.5, 0.0, 0.0721], ["N", 0.6667, 0.3333, 0.0721], ["N", 0.8333, 0.6667, 0.0721], ["N", 0.8333, 0.1667, 0.0721], ["Ga", 0.0, 0.5, 0.1157], ["Ga", 0.1667, 0.8333, 0.1157], ["Ga", 0.0, 0.0, 0.1157], ["Ga", 0.1667, 0.3333, 0.1157], ["Ga", 0.3333, 0.6667, 0.1157], ["Ga", 0.3333, 0.1667, 0.1157], ["Ga", 0.5, 0.5, 0.1157], ["Ga", 0.6667, 0.8333, 0.1157], ["Ga", 0.5, 0.0, 0.1157], ["Ga", 0.6667, 0.3333, 0.1157], ["Ga", 0.8333, 0.6667, 0.1157], ["Ga", 0.8333, 0.1667, 0.1157], ["N", 0.1667, 0.6667, 0.1299], ["N", 0.3333, 1.0, 0.1299], ["N", 0.1667, 0.1667, 0.1299], ["N", 0.3333, 0.5, 0.1299], ["N", 0.5, 0.8333, 0.1299], ["N", 0.5, 0.3333, 0.1299], ["N", 0.6667, 0.6667, 0.1299], ["N", 0.8333, 1.0, 0.1299], ["N", 0.6667, 0.1667, 0.1299], ["N", 0.8333, 0.5, 0.1299], ["N", 0.0, 0.8333, 0.1299], ["N", 1.0, 0.3333, 0.1299], ["Ga", 0.1667, 0.6667, 0.1735], ["Ga", 0.3333, 1.0, 0.1735], ["Ga", 0.1667, 0.1667, 0.1735], ["Ga", 0.3333, 0.5, 0.1735], ["Ga", 0.5, 0.8333, 0.1735], ["Ga", 0.5, 0.3333, 0.1735], ["Ga", 0.6667, 0.6667, 0.1735], ["Ga", 0.8333, 1.0, 0.1735], ["Ga", 0.6667, 0.1667, 0.1735], ["Ga", 0.8333, 0.5, 0.1735], ["Ga", 0.0, 0.8333, 0.1735], ["Ga", 1.0, 0.3333, 0.1735], ["N", 0.0, 0.5, 0.1877], ["N", 0.1667, 0.8333, 0.1877], ["N", 0.0, 0.0, 0.1877], ["N", 0.1667, 0.3333, 0.1877], ["N", 0.3333, 0.6667, 0.1877], ["N", 0.3333, 0.1667, 0.1877], ["N", 0.5, 0.5, 0.1877], ["N", 0.6667, 0.8333, 0.1877], ["N", 0.5, 0.0, 0.1877], ["N", 0.6667, 0.3333, 0.1877], ["N", 0.8333, 0.6667, 0.1877], ["N", 0.8333, 0.1667, 0.1877], ["Ga", 0.0, 0.5, 0.2313], ["Ga", 0.1667, 0.8333, 0.2313], ["Ga", 0.0, 0.0, 0.2313], ["Ga", 0.1667, 0.3333, 0.2313], ["Ga", 0.3333, 0.6667, 0.2313], ["Ga", 0.3333, 0.1667, 0.2313], ["Ga", 0.5, 0.5, 0.2313], ["Ga", 0.6667, 0.8333, 0.2313], ["Ga", 0.5, 0.0, 0.2313], ["Ga", 0.6667, 0.3333, 0.2313], ["Ga", 0.8333, 0.6667, 0.2313], ["Ga", 0.8333, 0.1667, 0.2313], ["N", 0.1667, 0.6667, 0.2456], ["N", 0.3333, 1.0, 0.2456], ["N", 0.1667, 0.1667, 0.2456], ["N", 0.3333, 0.5, 0.2456], ["N", 0.5, 0.8333, 0.2456], ["N", 0.5, 0.3333, 0.2456], ["N", 0.6667, 0.6667, 0.2456], ["N", 0.8333, 1.0, 0.2456], ["N", 0.6667, 0.1667, 0.2456], ["N", 0.8333, 0.5, 0.2456], ["N", 0.0, 0.8333, 0.2456], ["N", 1.0, 0.3333, 0.2456], ["H", 0.3333, 1.0, 0.2683], ["H", 0.1667, 0.1667, 0.2683], ["H", 0.3333, 0.5, 0.2683], ["H", 0.5, 0.8333, 0.2683], ["H", 0.6667, 0.6667, 0.2683], ["H", 0.6667, 0.1667, 0.2683], ["H", 0.8333, 0.5, 0.2683], ["H", 0.0, 0.8333, 0.2683], ["H", 1.0, 0.3333, 0.2683], ["O", 0.8577, 0.3484, 0.7221], ["O", 0.7822, 0.9832, 0.8313], ["Zr", 0.6315, 0.9657, 0.6921], ["O", 0.338, 0.1457, 0.8329], ["Zr", 0.8193, 0.9948, 0.9274], ["O", 0.2805, 0.8539, 0.7171], ["O", 0.9256, 0.3511, 0.8002], ["Zr", 0.2061, 0.9323, 0.8169], ["O", 0.1412, 0.3183, 0.6668], ["O", 0.3525, 0.3136, 0.9063], ["Zr", 0.2016, 0.6203, 0.9352], ["O", 0.4107, 0.4832, 0.7206], ["O", 0.9897, 0.0333, 0.9559], ["O", 0.8063, 0.1421, 0.6651], ["Zr", 0.6241, 0.8475, 0.8611], ["O", 0.7073, 0.137, 0.7815], ["O", 0.8074, 0.7853, 0.7173], ["O", 0.2518, 0.5162, 0.7847], ["O", 0.1985, 0.3368, 0.9594], ["Ta", 0.4556, 0.4631, 0.8804], ["Zr", 0.7955, 0.6963, 0.7589], ["O", 0.7435, 0.1029, 0.9059], ["O", 0.5028, 0.1269, 0.9053], ["O", 0.7682, 0.3698, 0.9084], ["Zr", 0.8157, 0.4814, 0.6929], ["O", 0.4558, 0.832, 0.769], ["Zr", 0.26, 0.7211, 0.8654], ["O", 0.6797, 0.8356, 0.9588], ["O", 0.9982, 0.6745, 0.7148], ["Zr", 0.9449, 0.2335, 0.6995], ["O", 0.3288, 0.929, 0.8499], ["O", 0.1676, 0.9861, 0.9084], ["O", 0.0451, 0.1965, 0.9024], ["O", 0.5463, 0.379, 0.8622], ["Zr", 0.4031, 0.651, 0.7511], ["O", 0.0394, 0.515, 0.9597], ["Zr", 0.922, 0.5052, 0.8747], ["O", 0.8862, 0.6394, 0.9026], ["O", 0.3192, 0.6683, 0.6644], ["Zr", 0.003, 0.8415, 0.8851], ["O", 0.2887, 0.2828, 0.7683], ["O", 1.0, 0.5528, 0.7662], ["O", 0.5816, 0.6241, 0.7586], ["Zr", 0.7314, 0.5203, 0.9337], ["O", 0.3776, 0.6677, 0.9608], ["Ta", 0.6761, 0.1913, 0.9307], ["O", 0.3017, 0.4081, 0.8527], ["O", 0.5346, 0.0533, 0.7198], ["Zr", 0.9268, 0.9606, 0.8088], ["O", 0.4873, 0.4142, 0.8025], ["Zr", 0.3261, 0.9781, 0.9319], ["O", 0.4793, 0.4883, 0.6665], ["Zr", 0.4958, 0.1421, 0.8576], ["O", 0.9831, 0.983, 0.6644], ["O", 0.4338, 0.7472, 0.8477], ["O", 0.6786, 0.5099, 0.7204], ["Zr", 0.1815, 0.6721, 0.6899], ["O", 0.2145, 0.8116, 0.9596], ["O", 0.8947, 0.3035, 0.8609], ["Ta", 0.5268, 0.6705, 0.9349], ["O", 0.144, 0.0681, 0.7975], ["O", 0.5453, 0.5356, 0.9607], ["Zr", 0.1418, 0.7655, 0.7526], ["O", 0.8454, 0.6608, 0.9612], ["O", 0.799, 0.1556, 0.9586], ["O", 0.3792, 0.2203, 0.72], ["O", 0.1227, 0.5246, 0.8416], ["O", 0.7813, 0.7484, 0.8029], ["Zr", 0.5027, 0.3912, 0.7549], ["O", 0.1099, 0.5224, 0.896], ["Zr", 0.6709, 0.5435, 0.8241], ["O", 0.8282, 0.5288, 0.8401], ["O", 0.934, 0.0215, 0.7671], ["O", 0.0749, 0.7181, 0.8645], ["O", 0.1118, 0.226, 0.7196], ["O", 0.6052, 0.0325, 0.8548], ["O", 0.8633, 0.902, 0.8937], ["O", 0.2976, 0.1197, 0.9588], ["Zr", 0.7955, 0.3541, 0.7665], ["O", 0.0664, 0.2108, 0.8311], ["Ta", 0.1031, 0.53, 0.7992], ["O", 0.8256, 0.6545, 0.6668], ["Zr", 0.3564, 0.0423, 0.6964], ["O", 0.3054, 0.9749, 0.7745], ["O", 0.654, 0.816, 0.666], ["Zr", 0.7695, 0.17, 0.8273], ["O", 0.0106, 0.8236, 0.7694], ["O", 0.7379, 0.5067, 0.7782], ["O", 0.4855, 0.9996, 0.6659], ["O", 0.514, 0.0408, 0.9572], ["Zr", 0.9797, 0.842, 0.6902], ["Zr", 0.1275, 0.0956, 0.7511], ["O", 0.6384, 0.246, 0.8271], ["O", 0.6104, 0.581, 0.9093], ["Zr", 0.6035, 0.6463, 0.698], ["Zr", 0.3026, 0.3199, 0.6914], ["O", 0.2996, 0.8005, 0.9077], ["O", 0.5799, 0.2581, 0.76], ["O", 0.1601, 0.8391, 0.6665], ["O", 0.3214, 0.1675, 0.6651], ["O", 0.3746, 0.5779, 0.9072], ["O", 0.1402, 0.9766, 0.7176], ["O", 0.609, 0.8288, 0.9066], ["O", 0.5315, 0.7706, 0.7148], ["O", 0.6732, 0.3375, 0.9597], ["Zr", 0.5108, 0.0342, 0.7635], ["Zr", 0.1808, 0.1906, 0.9327], ["O", 0.1769, 0.732, 0.8014], ["O", 0.2222, 0.613, 0.7295], ["O", 0.6852, 0.3471, 0.6654], ["O", 0.0295, 0.9054, 0.8411], ["Zr", 0.0863, 0.325, 0.8673], ["Zr", 0.2771, 0.2737, 0.8142], ["O", 0.9981, 0.5068, 0.6681], ["O", 0.6028, 0.6423, 0.8533], ["O", 0.8009, 0.0657, 0.7176]]}, "definitions": "The barrier for holes is the channel's valence edge less the insulator's, and that for electrons is the insulator's conduction edge less the channel's. By our own rule, the glass's valence edge passes over one filled level for every 20 anions, which in oxides usually puts it 0.2 to 0.7 eV under the highest, and with nitrogen can put it further. Its conduction edge passes over up to as many empty levels that are spread over fewer than ten atoms.", "run_times": ["r²SCAN and HSE06 on the channel's crystal (4 atoms): 11 s on 16 vCPUs (Intel Xeon).", "melt, quench and vibrations of the glass with PET-MAD, 6 runs (107 atoms): 2,308 to 2,404 s each on 4 vCPUs (AMD EPYC).", "r²SCAN relaxation of the glass in the DFT code, 6 runs (107 atoms): 113 to 614 s each on 16 vCPUs (AMD EPYC, Intel Xeon).", "levels of the glass in the DFT code, once with HSE06 and twice with dielectric-dependent PBE0, 6 runs (107 atoms): 336 to 632 s each on 16 vCPUs (AMD EPYC, Intel Xeon).", "melt and quench of the insulator on the channel with PET-MAD, 10 runs (284 atoms): 1,248 to 1,558 s each on 16 vCPUs (AMD EPYC, Intel Xeon).", "r²SCAN relaxation of the stack in the DFT code, 10 runs (374 atoms): 373 to 942 s each on 16 vCPUs (AMD EPYC, Intel Xeon)."]}